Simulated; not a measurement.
{"formula": "MgTeO4", "space_group": "Cmmm", "property": "refractive index and optical absorption", "method": {"name": "r²SCAN by independent particles, moved to HSE06's gap, without excitons, local fields, phonons or spin–orbit coupling", "program": "dft", "known_error": "In our tests on 54 crystals with direct gaps over 1.2 eV, it missed the refractive index measured below the gap by 3% on average, while Abbe numbers were about a quarter too high, and absorption near the edge was often only half the measured."}, "notes": ["If p, d or f levels of Te form a band edge, spin–orbit coupling mixes them, which can brighten a weak or forbidden transition, though not one that parity forbids, and can shrink the spread between polarisations.", "The onsets share the error of HSE06's gap. In our tests on 150 semiconductors to which it gave 1 to 4 eV, HSE06 missed the measured gap by 0.3 eV on average, and was up to about 1 eV too narrow in ionic ones.", "The remaining notes are on the crystal's structure and ground state.", "The gap in r²SCAN is typically 20 to 30% too narrow, by our tests."], "values": {"refractive_index_at_long_wavelengths": 1.88, "electronic_permittivity": 3.54, "refractive_index_at_589_nm": 1.92, "refractive_index_at_589_nm_by_polarisation": {"along a": 1.96, "along b": 1.84, "along c": 1.96}, "birefringence_at_long_wavelengths": 0.116, "birefringence_at_589_nm": 0.115, "abbe_number": 31, "onset_of_direct_absorption_at_1_per_μm_eV": 3.59, "onset_above_band_gap_eV": 0.82, "onset_of_direct_absorption_at_10_per_μm_eV": 4.72, "direct_absorption_at_589_nm_per_μm": 0, "efficiency_of_an_ideal_solar_cell_0.5_μm_thick_by_direct_absorption_percent": 1.0}, "structure": {"cell": {"a": 6.344, "b": 6.847, "c": 3.07}, "sites": [["Mg", "2a", 0, 0, 0], ["Te", "2c", 0.5, 0, 0.5], ["O", "4h", 0.2078, 0, 0.5], ["O", "4i", 0, 0.3139, 0]], "relaxed_in": "r²SCAN", "starting_structure": "a calculated one from the Open Quantum Materials Database"}, "ground_state": {"method": "r²SCAN", "program": "dft", "energy_above_hull_meV_per_atom": 21, "magnetic_order": "none"}, "notes_on_the_results": {"notes": ["Every transition is moved up by 1.12 eV, which makes the least direct gap 2.77 eV, as in HSE06. That is also its band gap.", "The transition across r²SCAN's least direct gap, at Γ, is forbidden or nearly so: its Kane energy 2|p|²/m is under 0.01 eV. The first transition at that point whose mean Kane energy is 1 eV or more lies 0.76 eV higher.", "Direct absorption that is under 1 per μm, but can still matter in a thick piece, begins at the least direct gap of 2.77 eV.", "Some polarisation reaches 1 per μm at 3.53 eV, and at 3.95 eV all of them do, a spread of 0.42 eV. By axis, it is first reached at 3.95 eV along a, 3.53 eV along b and 3.88 eV along c.", "Up to 10 eV, the mean ε₂, smoothed by 0.1 eV, has peaks of 1.6 at 7.6 eV and 3.1 at 8.9 eV.", "Sunlight (AM1.5G) offers 3.3 mA/cm² above the band gap of 2.77 eV, of which a film 500 nm thick on a mirror, with no reflection at its front, absorbs 0.5. With only the radiative loss of a perfect absorber with that gap, a film's efficiency would be 1.0%.", "The remaining notes are on the crystal's structure and ground state.", "The crystal lies 21 meV per atom above another structure of this formula, one from the Materials Project in space group P2/c."]}, "run_times": {"this_property": ["HSE06 single point (6 atoms, 128 k-points): 6 s on 16 vCPUs (AMD EPYC).", "r²SCAN single point with independent-particle optics (6 atoms, 252 k-points, 63-point k-mesh for the optics, 42 bands, k·p interpolation between the k-points): 18 s on 4 vCPUs (AMD EPYC).", "r²SCAN single point with independent-particle optics (6 atoms, 252 k-points, 1 k-point for the optics, 9 empty bands): 7 s on 4 vCPUs (AMD EPYC).", "Together these used 3.3 vCPU-minutes."]}}